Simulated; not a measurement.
{"formula": "FrTlTe2", "space_group": "I4/mcm", "property": "refractive index and optical absorption", "method": {"name": "r²SCAN+rVV10 by independent particles, moved to HSE06's gap, without excitons, local fields, phonons or spin–orbit coupling", "program": "dft", "known_error": "In our tests on 54 crystals with direct gaps over 1.2 eV, it missed the refractive index measured below the gap by 3% on average, while Abbe numbers were about a quarter too high, and absorption near the edge was often only half the measured."}, "notes": ["If p, d or f levels of Tl and Te form a band edge, spin–orbit coupling mixes them, which can brighten a weak or forbidden transition, though not one that parity forbids, and can shrink the spread between polarisations.", "The onsets share the error of HSE06's gap. In our tests on 56 compounds of Tl, Pb or Bi, HSE06 without spin–orbit coupling missed the measured gap by 0.5 eV on average, and was usually too wide.", "Coordinates of k are in the reciprocal axes of the conventional cell.", "The remaining notes are on the crystal's structure and ground state.", "Nearly all the compounds of Fr from which the hull is built are copies of like elements' compounds, so a missing competing phase is likelier than usual.", "With spin–orbit coupling a gap in r²SCAN+rVV10 is usually too narrow, so it needn't be nearer the real one than the gap without."], "caution": "Some of these results are doubtful; see the notes after them.", "values": {"refractive_index_at_long_wavelengths": 2.78, "electronic_permittivity": 7.74, "refractive_index_at_589_nm": 3.83, "refractive_index_at_589_nm_by_polarisation": {"across c": 3.76, "along c": 4.02}, "birefringence_at_long_wavelengths": 0.334, "birefringence_at_589_nm": 0.258, "abbe_number": null, "onset_of_direct_absorption_at_1_per_μm_eV": 1.89, "onset_above_band_gap_eV": 0.97, "onset_of_direct_absorption_at_10_per_μm_eV": 2.06, "direct_absorption_at_589_nm_per_μm": 14, "efficiency_of_an_ideal_solar_cell_0.5_μm_thick_by_direct_absorption_percent": 10.1}, "structure": {"cell": {"a": 9.221, "c": 7.72}, "sites": [["Fr", "4a", 0, 0, 0.25], ["Tl", "4b", 0, 0.5, 0.25], ["Te", "8h", 0.1661, 0.6661, 0]], "relaxed_in": "r²SCAN+rVV10", "starting_structure": "a guess, made by putting other elements into a structure that a learned potential had relaxed, and scaling its cell"}, "ground_state": {"method": "r²SCAN+rVV10", "program": "dft", "energy_above_hull_meV_per_atom": 19, "magnetic_order": "none"}, "notes_on_the_results": {"notes": ["Every transition is moved up by 0.51 eV, which makes the least direct gap 1.57 eV, as in HSE06. The band gap in HSE06 is 0.92 eV, and without phonons nothing is absorbed between the two.", "The transition across r²SCAN+rVV10's least direct gap, at the zone-boundary point k = (1, 0, 0), is forbidden or nearly so: its Kane energy 2|p|²/m is under 0.01 eV. The first transition at that point whose mean Kane energy is 1 eV or more lies 0.80 eV higher.", "Direct absorption that is under 1 per μm, but can still matter in a thick piece, begins at the least direct gap of 1.57 eV.", "Some polarisation reaches 1 per μm at 1.88 eV, and at 1.96 eV all of them do, a spread of 0.08 eV. By axis, it is first reached at 1.88 eV across c and 1.96 eV along c.", "Up to 9 eV, the mean ε₂, smoothed by 0.1 eV, has peaks of 11 at 2.8 eV and 10 at 5.8 eV.", "Light of 589 nm lies above the direct gap, so the index there is the real part of a complex one, which we haven't tested and which can change fast with the wavelength. The mean index doesn't rise from 656 nm to 486, where it is 3.52 and 3.45, so it has no Abbe number.", "Sunlight (AM1.5G) offers 52.0 mA/cm² above the band gap of 0.92 eV, of which a film 500 nm thick on a mirror, with no reflection at its front, absorbs 18.2 by direct transitions. With only the radiative loss of a perfect absorber with that gap, a film's efficiency would be 10.1%. With so indirect a gap a real film also absorbs with a phonon's help, as silicon does, and could be far more efficient.", "Spin–orbit coupling, which is left out, narrows the least direct gap by 0.15 eV, and may move the onsets by as much. A solar cell's efficiency could be far from this one.", "The remaining notes are on the crystal's structure and ground state.", "In r²SCAN+rVV10, a gap as narrow as this crystal's is often half the real one, or less."]}, "run_times": {"this_property": ["HSE06 single point with band energies (8 atoms, 45 k-points, bands at 4 k-points): 21 s on 32 vCPUs (Intel Xeon).", "r²SCAN+rVV10 single point with independent-particle optics, 2 runs (8 atoms, 5×5×5 k-mesh): 46 s (1 k-point for the optics, 15 empty bands) and 6.7 min (55 empty bands, k·p interpolation between the k-points) on 4 vCPUs (Intel Xeon).", "Together these used 41 vCPU-minutes."]}}